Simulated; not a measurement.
{"formula": "SnSe2", "space_group": "P6_3mc", "property": "band gap", "method": {"name": "HSE06, without phonons or spin–orbit coupling, but for the values that name the coupling", "program": "dft", "known_error": "In our tests on 150 semiconductors to which it gave 1 to 4 eV, HSE06 missed the measured gap by 0.3 eV on average, and was up to about 1 eV too narrow in ionic ones."}, "notes": ["HSE06's band edges were sought on its k-mesh, at points where the ground state's bands lie at or near their edges, and where its own levels pointed to a narrower gap. So a place that symmetry doesn't fix is usually taken from those bands, and is only rough.", "The change that spin–orbit coupling makes to the gap is from HSE06 made self-consistent with it.", "In our tests on 16 gaps under 4 eV, HSE06 with the coupling was 0.2 eV narrower than measured on average, and it can be 1 eV narrower in an ionic crystal.", "Coordinates of k are in the reciprocal axes of the conventional cell."], "structure": {"cell": {"a": 3.825, "c": 12.457}, "sites": [["Sn", "2b", "1/3", "2/3", 0], ["Se", "2a", 0, 0, 0.1267], ["Se", "2b", "1/3", "2/3", 0.3735]], "relaxed_in": "r²SCAN+rVV10", "starting_structure": "a calculated one from the Alexandria database"}, "values": {"band_gap_eV": 1.1, "gap_type": "indirect", "valence_top_at": "near k = (0.14, 0, 0)", "conduction_bottom_at": "M", "least_direct_gap_eV": 1.38, "least_direct_gap_at": "M", "band_gap_with_spin_orbit_eV": 1.03, "least_direct_gap_with_spin_orbit_eV": 1.34}, "measured": ["Measured on SnSe2 (phase not stated): band gap 1.0 eV (single crystal, indirect).", "Measured on SnSe2 (phase not stated): band gap 1.0 eV (single crystal, indirect, forbidden transitions, optical absorption).", "Measured on SnSe2 (P-3m1): band gap 1.02 eV.", "Measured on SnSe2 (CdI2 type (C6), P-3m1): smallest direct gap 1.62 eV (direct transition, optical absorption).", "Measured on SnSe2 (P-3m1): smallest direct gap 1.62 eV (optical measurement)."], "ground_state": {"method": "r²SCAN+rVV10", "program": "dft", "energy_above_hull_meV_per_atom": 0, "band_gap_eV": 0.74, "band_gap_with_spin_orbit_eV": 0.67, "magnetic_order": "none"}, "run_times": {"this_property": ["HSE06 single point with band energies, 2 runs (6 atoms): 13 s (50 k-points, bands at 2 k-points) and 28 s (147 k-points, bands at 6 k-points) on 16 vCPUs (AMD EPYC).", "HSE06+SOC single point with band energies (6 atoms, 50 k-points, bands at 2 k-points): 93 s on 16 vCPUs (AMD EPYC).", "Together these used 36 vCPU-minutes."]}}